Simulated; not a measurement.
{"material": "amorphous Zn₆₆Hf₁₇Sn₁₇ oxide", "nominal_atomic_percent": {"Hf": 7.26, "O": 57.26, "Sn": 7.26, "Zn": 28.21}, "how_its_cells_were_made": "The learned potential PET-MAD-S 1.6 cooled 6 melts of about 99 atoms (starting temperature 2600 to 2900 K) at 56 to 170 K/ps, with its pressure corrected to DFT's, to 45% of their starting temperature, and then to 300 K in a few ps. VASP, in r²SCAN+rVV10 without spin, then relaxed each glass's atoms and volume at 0 K. Springs kept the hot anions from pairing. So fast a quench leaves more disorder than a real glass has, and the composition may really crystallise or unmix.", "cells": 6, "density": {"method": "The volume that VASP's r²SCAN+rVV10 gave after the learned potential's quench.", "known_error": "It was 4% from the measured density (root mean square) in 45 oxide glasses and dense films.", "g_per_cm3": 6.8}, "thermal_conductivity": {"method": "Calculated by the harmonic theory of Allen and Feldman, in r²SCAN+rVV10 without spin, by our plane-wave PAW DFT code. That relaxed each cell's atoms again at its volume, to 0.003 eV/Å, and found its force constants by perturbation theory, at 500 eV and Γ. They were interpolated to 4×4×4 wavevectors, with the long-ranged forces of the Born charges. A mode's diffusivity sums its couplings to the others by the heat flux, and we gave that sum's delta function a Gaussian's standard deviation of 0.94 to 1 meV, which is four spacings of the lower half of the modes. The modes have Bose–Einstein statistics, and the structure is frozen at every temperature. Anharmonicity, the long free paths of sound waves, any electrons' heat and a film's interfaces are left out.", "known_error": "It usually reads low, and it failed its check on films. For about 55 bulk oxide glasses at room temperature, it gave a median 0.8 of the measured value, and 0.65 to 1.1 for eight in ten. About a quarter of those were measured as diffusivities, which we multiplied by our own heat capacities. For 19 oxide and nitride films the median was 0.8 too, but that range was 0.5 to 1.6, and it predicted the changes between one laboratory's films no better than assuming none. In–Zn and In–Ga–Zn oxides read 0.45 to 0.75, and no oxide of Hf or Zr could be checked. Other temperatures are nearly unchecked, and the cold values can be much lower still, as Si₃N₄'s was at 100 K.", "numerical_tests": "In tests on three to fourteen oxide cells each, other k-points, a higher cutoff or HSE06 moved the value at 300 K by under 2%. Twice the atoms moved Al₂O₃'s by 2%, and SiO₂'s by −1 ± 8%. VASP's force constants, with our own sum, agreed within 3% in two cells.", "at_300_k_w_per_m_k": 0.814, "its_standard_error_over_the_cells": 0.02, "by_cell_at_300_k_w_per_m_k": {"1": 0.825, "2": 0.721, "3": 0.84, "4": 0.806, "5": 0.848, "6": 0.845}, "thermal_diffusivity_at_300_k_mm2_per_s": 0.299, "by_temperature_w_per_m_k": {"100 K": 0.449, "150 K": 0.594, "200 K": 0.695, "250 K": 0.766, "300 K": 0.814, "400 K": 0.873, "500 K": 0.905, "600 K": 0.924}}, "minimum_thermal_conductivity": {"method": "Cahill and Pohl's formula, for comparison, with the speeds of sound from Voigt's averages of VASP's r²SCAN+rVV10 elastic constants. For those a learned potential proposed how the ions follow a strain.", "known_error": "For about 75 oxides and nitrides, the value at 300 K was a median 1.0 times the measured one, and 0.7 to 1.6 for eight in ten. Such cells' Young's moduli average about a fifth under the measured ones, so the speeds are probably a tenth low.", "longitudinal_and_transverse_speeds_km_per_s": [5.25, 2.61], "at_300_k_w_per_m_k": 0.98, "at_high_temperature_w_per_m_k": 1.1}, "thermodynamics": {"method": "Our harmonic sums over the same r²SCAN+rVV10 modes of our DFT code, at constant volume.", "known_error": "They weren't checked against measurements. They leave out anharmonicity, expansion, the glass transition and the configurational entropy.", "heat_capacity_j_per_g_k": {"100 K": 0.183, "150 K": 0.264, "200 K": 0.325, "250 K": 0.369, "300 K": 0.4, "400 K": 0.439, "500 K": 0.461, "600 K": 0.474}, "vibrational_entropy_at_300_k_j_per_k_and_mole_of_atoms": 22.1, "zero_point_energy_mev_per_atom": 61.4}, "vibrations": {"method": "Our sums over the same harmonic r²SCAN+rVV10 modes and Allen–Feldman diffusivities of our DFT code, with the cells pooled. A participation ratio is 1 where all atoms share a mode's energy equally.", "known_error": "They weren't checked against measurements. In four cells of various glasses, VASP's wavenumbers agreed within about 5 cm⁻¹ (root mean square). So small a cell describes the lowest band poorly, and overstates a localised mode's participation ratio.", "columns": ["per cent of the modes", "their mean diffusivity in mm²/s", "per cent of the conductivity at 300 K", "their mean participation ratio at Γ", "per cent of the infrared intensity at Γ, by the Born charges of every cell"], "by_wavenumber_per_cm": {"0 to 50": [1.6, 0.9, 5.9, 0.19, 0.1], "50 to 100": [9.9, 0.412, 17.1, 0.28, 1.1], "100 to 150": [13.1, 0.354, 19.1, 0.32, 1.8], "150 to 200": [9.8, 0.342, 13.4, 0.37, 3.7], "200 to 250": [8.8, 0.274, 9.3, 0.38, 6.6], "250 to 300": [7.4, 0.21, 5.7, 0.36, 8.3], "300 to 350": [6.0, 0.213, 4.5, 0.3, 15.3], "350 to 400": [6.1, 0.238, 4.7, 0.26, 16.2], "400 to 450": [6.7, 0.247, 5.0, 0.27, 15.0], "450 to 500": [6.8, 0.25, 4.7, 0.27, 10.6], "500 to 550": [6.1, 0.242, 3.8, 0.27, 6.7], "550 to 600": [6.1, 0.228, 3.3, 0.23, 5.9], "600 to 650": [4.7, 0.207, 2.0, 0.19, 3.6], "650 to 700": [3.6, 0.158, 1.1, 0.14, 2.4], "700 to 750": [2.2, 0.077, 0.3, 0.08, 1.5], "750 to 800": [1.0, 0.028, 0.0, 0.06, 0.9], "800 to 850": [0.1, 0.033, 0.0, 0.04, 0.2]}}, "dielectric_response": {"method": "Perturbation theory in r²SCAN+rVV10 by our DFT code, on a shifted 2×2×2 mesh, with the ions' part from the harmonic modes at Γ. One soft mode can dominate that part in a cell, so these are medians over every cell.", "known_error": "These weren't themselves checked against measurements. In 356 oxide cells both constants were a median 2% above those of a method in VASP, whose static constant erred by about 25% against measured oxides. That one was 1.6 to 1.8 times too high for five of nine films with much La or Zr, and only 0.4 to 0.6 of the four highest measured constants, those of Nb₂O₅, SrTa₂O₆, LaLuO₃ and a bismuth borate.", "electronic_dielectric_constant": 4.26, "static_dielectric_constant": 15.6, "mean_born_charges_e": {"Hf": 4.93, "O": -2.2, "Sn": 4.02, "Zn": 2.17}}, "notes_on_the_results": {"remarks": ["1 of the 6 melts showed Bragg peaks at first, and ended amorphous only when cooled again, faster."]}, "run_times": ["r²SCAN+rVV10 relaxation, perturbation theory with a field and Allen–Feldman sums in our DFT code, 6 runs (96 to 103 atoms): 571 to 697 s each on 16 vCPUs (AMD EPYC)."]}